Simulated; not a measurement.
{"series": "The ions of Ru(CO)3L (L neutral), in the gas", "what_changes": "the ligand L", "about": "These values are gathered from the members' own records, and the series may have further members that aren't given here. A pair of members is compared in the methods that have both. The methods disagree on it if two put it in opposite orders, each by more than any stated margin, and it's otherwise too close to tell if one is within that margin. Signs are counted likewise. A percentage is null where the mean size is within the margin. Agreement between methods doesn't show that they're right.", "quantities": [{"quantity": "the vertical ionisation energy, in eV", "methods_and_checks": ["Single points in PySCF, in a triple-zeta basis with diffuse functions (quadruple zeta for CCSD(T)), on ωB97X-D3(BJ) structures, with a shared spin–orbit shift and, unless the value is vertical, zero-point energy. A member may never have been made. The check that follows covers only the members that are marked as within it. On 24 measured vertical ionisation energies of transition metals' compounds (d⁰ and d¹⁰ halides and oxides, metallocenes and two carbonyls), ωB97M-V is off by a mean of 0.22 eV (2.3%), which passes the limit of 5% that was set beforehand, as do its trends."], "members": [{"member": "Ru(cod)(CO)3 (L = cod, 1,5-cyclooctadiene)", "ωB97M-V": 7.52, "PBE0-D3(BJ)": 7.55, "r²SCAN-D4": 7.58, "B2GP-PLYP-D3(BJ)": 7.85}, {"member": "Ru(chd)(CO)3 (L = chd, 1,3-cyclohexadiene)", "ωB97M-V": 8.09, "PBE0-D3(BJ)": 8.11, "r²SCAN-D4": 8.12, "B2GP-PLYP-D3(BJ)": 8.37}, {"member": "Ru(C4H6)(CO)3 (L = C4H6, butadiene)", "ωB97M-V": 8.3, "PBE0-D3(BJ)": 8.35, "r²SCAN-D4": 8.37, "B2GP-PLYP-D3(BJ)": 8.57}, {"member": "Ru(dmbd)(CO)3 (L = dmbd, 2,3-dimethylbutadiene)", "ωB97M-V": 8.07, "PBE0-D3(BJ)": 8.08, "r²SCAN-D4": 8.09, "B2GP-PLYP-D3(BJ)": 8.33}, {"member": "Ru(C2H4)(CO)3 (L = C2H4, ethylene)", "ωB97M-V": 7.98, "PBE0-D3(BJ)": 8.11, "r²SCAN-D4": 8.18, "B2GP-PLYP-D3(BJ)": 8.39}, {"member": "Ru(vtms)(CO)3 (L = vtms, vinyltrimethylsilane)", "note": "Ru(vtms)(CO)3 has 1 further Ru–H contact at a bonding distance (2.00 Å).", "ωB97M-V": 7.67, "PBE0-D3(BJ)": 7.69, "r²SCAN-D4": 7.69, "B2GP-PLYP-D3(BJ)": 7.98}, {"member": "Ru(C2Me2)(CO)3 (L = C2Me2, 2-butyne)", "ωB97M-V": 8.54, "PBE0-D3(BJ)": 8.55, "r²SCAN-D4": 8.47, "B2GP-PLYP-D3(BJ)": 8.81}, {"member": "Ru(CO)4 (L = CO, carbonyl)", "ωB97M-V": 8.12, "PBE0-D3(BJ)": 8.32, "r²SCAN-D4": 8.47, "B2GP-PLYP-D3(BJ)": 8.61, "CCSD(T)": 8.35}, {"member": "Ru(CO)3(N2) (L = N2, dinitrogen)", "ωB97M-V": 7.86, "PBE0-D3(BJ)": 8.08, "r²SCAN-D4": 8.25, "B2GP-PLYP-D3(BJ)": 8.38, "CCSD(T)": 8.12}, {"member": "Ru(CO)3(CNMe) (L = CNMe, methyl isocyanide)", "note": "In B2GP-PLYP-D3(BJ), Ru(CO)3(CNMe)⁺ at the neutral's structure slid away from the electronic state that it started in.", "ωB97M-V": 7.37, "PBE0-D3(BJ)": 7.56, "r²SCAN-D4": 7.66, "B2GP-PLYP-D3(BJ)": 7.92}, {"member": "Ru(CO)3(PF3) (L = PF3, trifluorophosphine)", "ωB97M-V": 8.29, "PBE0-D3(BJ)": 8.41, "r²SCAN-D4": 8.46, "B2GP-PLYP-D3(BJ)": 8.69}, {"member": "Ru(CO)3(PH3) (L = PH3, phosphine)", "ωB97M-V": 7.63, "PBE0-D3(BJ)": 7.77, "r²SCAN-D4": 7.9, "B2GP-PLYP-D3(BJ)": 8.12, "CCSD(T)": 7.89}, {"member": "Ru(CO)3(PMe3) (L = PMe3, trimethylphosphine)", "ωB97M-V": 7.26, "PBE0-D3(BJ)": 7.38, "r²SCAN-D4": 7.46, "B2GP-PLYP-D3(BJ)": 7.73}, {"member": "Ru(CO)3(NH3) (L = NH3, ammine)", "ωB97M-V": 7.34, "PBE0-D3(BJ)": 7.49, "r²SCAN-D4": 7.62, "B2GP-PLYP-D3(BJ)": 7.86, "CCSD(T)": 7.63}, {"member": "Ru(CO)3(NMe3) (L = NMe3, trimethylamine)", "note": "In B2GP-PLYP-D3(BJ), Ru(CO)3(NMe3)⁺ at the neutral's structure slid away from the electronic state that it started in.", "ωB97M-V": 7.31, "PBE0-D3(BJ)": 7.45, "r²SCAN-D4": 7.54, "B2GP-PLYP-D3(BJ)": 7.86}, {"member": "Ru(CO)3(py) (L = py, pyridine)", "ωB97M-V": 7.15, "PBE0-D3(BJ)": 7.31, "r²SCAN-D4": 7.44, "B2GP-PLYP-D3(BJ)": 7.68}, {"member": "Ru(CO)3(NCMe) (L = NCMe, acetonitrile)", "ωB97M-V": 7.15, "PBE0-D3(BJ)": 7.34, "r²SCAN-D4": 7.48, "B2GP-PLYP-D3(BJ)": 7.7}, {"member": "Ru(CO)3(tBu-dad) (L = tBu-dad, 1,4-di-tert-butyl-1,4-diazabutadiene)", "note": "In the reference determinant of B2GP-PLYP-D3(BJ), Ru(CO)3(tBu-dad) is a mixture of spins (⟨S²⟩ is 0.64, against 0.00 for a pure singlet), which makes B2GP-PLYP-D3(BJ) less sure. ", "ωB97M-V": 6.19, "PBE0-D3(BJ)": 6.33, "r²SCAN-D4": 6.44, "B2GP-PLYP-D3(BJ)": 6.12}, {"member": "Ru(CO)3(OH2) (L = OH2, aqua)", "ωB97M-V": 7.56, "PBE0-D3(BJ)": 7.72, "r²SCAN-D4": 7.84, "B2GP-PLYP-D3(BJ)": 8.07, "CCSD(T)": 7.84}, {"member": "Ru(CO)3(thf) (L = thf, tetrahydrofuran)", "ωB97M-V": 7.3, "PBE0-D3(BJ)": 7.45, "r²SCAN-D4": 7.56, "B2GP-PLYP-D3(BJ)": 7.81}], "agreement": {"margin": 0.05, "all methods": {"on_each_member's_sign": {"agree": 20, "disagree": 0}, "on_each_pair's_order": {"agree": 159, "disagree": 8, "too_close_to_tell": 23}}, "PBE0-D3(BJ) against ωB97M-V": {"on_each_member's_sign": {"agree": 20, "disagree": 0}, "on_each_pair's_order": {"agree": 167, "disagree": 0, "too_close_to_tell": 23}, "mean_difference": 0.118, "mean_absolute_difference_as_percent_of_the_mean_size": 1.5, "mean_absolute_difference_in_changes_between_members_as_percent_of_their_mean_size": 12.8}, "r²SCAN-D4 against ωB97M-V": {"on_each_member's_sign": {"agree": 20, "disagree": 0}, "on_each_pair's_order": {"agree": 160, "disagree": 8, "too_close_to_tell": 22}, "mean_difference": 0.196, "mean_absolute_difference_as_percent_of_the_mean_size": 2.7, "mean_absolute_difference_in_changes_between_members_as_percent_of_their_mean_size": 24.4}, "B2GP-PLYP-D3(BJ) against ωB97M-V": {"on_each_member's_sign": {"agree": 20, "disagree": 0}, "on_each_pair's_order": {"agree": 163, "disagree": 3, "too_close_to_tell": 24}, "mean_difference": 0.408, "mean_absolute_difference_as_percent_of_the_mean_size": 5.4, "mean_absolute_difference_in_changes_between_members_as_percent_of_their_mean_size": 26.8}, "CCSD(T) against ωB97M-V": {"on_each_member's_sign": {"agree": 5, "disagree": 0}, "on_each_pair's_order": {"agree": 9, "disagree": 0, "too_close_to_tell": 1}, "mean_difference": 0.264, "mean_absolute_difference_as_percent_of_the_mean_size": 3.4, "mean_absolute_difference_in_changes_between_members_as_percent_of_their_mean_size": 7.5}}}, {"quantity": "the adiabatic ionisation energy, in eV", "methods_and_checks": ["Single points in PySCF, in a triple-zeta basis with diffuse functions (quadruple zeta for CCSD(T)), on ωB97X-D3(BJ) structures, with a shared spin–orbit shift and, unless the value is vertical, zero-point energy. A member may never have been made. Each ion has the lowest form that any start reached. Other isomers weren't searched for, and may lie lower. The check that follows covers only the members that are marked as within it. On 23 measured adiabatic ionisation energies of transition metals' compounds (small oxides, carbonyls, Cp compounds and three monofluorides), ωB97M-V is off by a mean of 0.22 eV (2.9%), which passes the limit of 5% that was set beforehand, as do its trends."], "members": [{"member": "Ru(cod)(CO)3 (L = cod, 1,5-cyclooctadiene)", "ωB97M-V": 6.6, "PBE0-D3(BJ)": 6.71, "r²SCAN-D4": 6.78, "B2GP-PLYP-D3(BJ)": 7.01}, {"member": "Ru(chd)(CO)3 (L = chd, 1,3-cyclohexadiene)", "ωB97M-V": 7.36, "PBE0-D3(BJ)": 7.46, "r²SCAN-D4": 7.5, "B2GP-PLYP-D3(BJ)": 7.7}, {"member": "Ru(C4H6)(CO)3 (L = C4H6, butadiene)", "ωB97M-V": 7.54, "PBE0-D3(BJ)": 7.66, "r²SCAN-D4": 7.73, "B2GP-PLYP-D3(BJ)": 7.88}, {"member": "Ru(dmbd)(CO)3 (L = dmbd, 2,3-dimethylbutadiene)", "ωB97M-V": 7.32, "PBE0-D3(BJ)": 7.42, "r²SCAN-D4": 7.47, "B2GP-PLYP-D3(BJ)": 7.66}, {"member": "Ru(C2H4)(CO)3 (L = C2H4, ethylene)", "note": "ωB97M-V lies 0.33 eV outside the other functionals' range for this value, so the main value is unsure. In smaller compounds of transition metals where it did so, CCSD(T) usually lay towards the others.", "ωB97M-V": 6.96, "PBE0-D3(BJ)": 7.28, "r²SCAN-D4": 7.49, "B2GP-PLYP-D3(BJ)": 7.6}, {"member": "Ru(vtms)(CO)3 (L = vtms, vinyltrimethylsilane)", "note": "Ru(vtms)(CO)3 has 1 further Ru–H contact at a bonding distance (2.00 Å).", "ωB97M-V": 6.8, "PBE0-D3(BJ)": 6.99, "r²SCAN-D4": 7.19, "B2GP-PLYP-D3(BJ)": 7.3}, {"member": "Ru(C2Me2)(CO)3 (L = C2Me2, 2-butyne)", "note": "ωB97M-V lies 0.33 eV outside the other functionals' range for this value, so the main value is unsure. In smaller compounds of transition metals where it did so, CCSD(T) usually lay towards the others.", "ωB97M-V": 7.04, "PBE0-D3(BJ)": 7.37, "r²SCAN-D4": 7.58, "B2GP-PLYP-D3(BJ)": 7.66}, {"member": "Ru(CO)4 (L = CO, carbonyl)", "ωB97M-V": 7.14, "PBE0-D3(BJ)": 7.47, "r²SCAN-D4": 7.72, "B2GP-PLYP-D3(BJ)": 7.79, "CCSD(T)": 7.47}, {"member": "Ru(CO)3(N2) (L = N2, dinitrogen)", "note": "ωB97M-V is 0.36 eV from CCSD(T) for this value, so the main value is unsure.", "ωB97M-V": 7.01, "PBE0-D3(BJ)": 7.36, "r²SCAN-D4": 7.62, "B2GP-PLYP-D3(BJ)": 7.68, "CCSD(T)": 7.37}, {"member": "Ru(CO)3(CNMe) (L = CNMe, methyl isocyanide)", "note": "ωB97M-V lies 0.32 eV outside the other functionals' range for this value, so the main value is unsure. In smaller compounds of transition metals where it did so, CCSD(T) usually lay towards the others.", "ωB97M-V": 6.34, "PBE0-D3(BJ)": 6.66, "r²SCAN-D4": 6.9, "B2GP-PLYP-D3(BJ)": 7.0}, {"member": "Ru(CO)3(PF3) (L = PF3, trifluorophosphine)", "ωB97M-V": 7.25, "PBE0-D3(BJ)": 7.48, "r²SCAN-D4": 7.67, "B2GP-PLYP-D3(BJ)": 7.8}, {"member": "Ru(CO)3(PH3) (L = PH3, phosphine)", "note": "ωB97M-V is 0.36 eV from CCSD(T) for this value, so the main value is unsure.", "ωB97M-V": 6.65, "PBE0-D3(BJ)": 6.91, "r²SCAN-D4": 7.13, "B2GP-PLYP-D3(BJ)": 7.29, "CCSD(T)": 7.01}, {"member": "Ru(CO)3(PMe3) (L = PMe3, trimethylphosphine)", "ωB97M-V": 6.25, "PBE0-D3(BJ)": 6.5, "r²SCAN-D4": 6.71, "B2GP-PLYP-D3(BJ)": 6.91}, {"member": "Ru(CO)3(NH3) (L = NH3, ammine)", "note": "ωB97M-V is 0.39 eV from CCSD(T) for this value, so the main value is unsure.", "ωB97M-V": 6.46, "PBE0-D3(BJ)": 6.75, "r²SCAN-D4": 6.97, "B2GP-PLYP-D3(BJ)": 7.14, "CCSD(T)": 6.86}, {"member": "Ru(CO)3(NMe3) (L = NMe3, trimethylamine)", "ωB97M-V": 6.33, "PBE0-D3(BJ)": 6.6, "r²SCAN-D4": 6.83, "B2GP-PLYP-D3(BJ)": 7.0}, {"member": "Ru(CO)3(py) (L = py, pyridine)", "ωB97M-V": 6.15, "PBE0-D3(BJ)": 6.42, "r²SCAN-D4": 6.66, "B2GP-PLYP-D3(BJ)": 6.82}, {"member": "Ru(CO)3(NCMe) (L = NCMe, acetonitrile)", "note": "ωB97M-V lies 0.31 eV outside the other functionals' range for this value, so the main value is unsure. In smaller compounds of transition metals where it did so, CCSD(T) usually lay towards the others.", "ωB97M-V": 6.21, "PBE0-D3(BJ)": 6.52, "r²SCAN-D4": 6.76, "B2GP-PLYP-D3(BJ)": 6.91}, {"member": "Ru(CO)3(tBu-dad) (L = tBu-dad, 1,4-di-tert-butyl-1,4-diazabutadiene)", "note": "In the reference determinant of B2GP-PLYP-D3(BJ), Ru(CO)3(tBu-dad) is a mixture of spins (⟨S²⟩ is 0.64, against 0.00 for a pure singlet), which makes B2GP-PLYP-D3(BJ) less sure. ", "ωB97M-V": 5.85, "PBE0-D3(BJ)": 6.1, "r²SCAN-D4": 6.29, "B2GP-PLYP-D3(BJ)": 5.98}, {"member": "Ru(CO)3(OH2) (L = OH2, aqua)", "note": "ωB97M-V is 0.38 eV from CCSD(T) for this value, so the main value is unsure.", "ωB97M-V": 6.59, "PBE0-D3(BJ)": 6.88, "r²SCAN-D4": 7.11, "B2GP-PLYP-D3(BJ)": 7.25, "CCSD(T)": 6.97}, {"member": "Ru(CO)3(thf) (L = thf, tetrahydrofuran)", "ωB97M-V": 6.32, "PBE0-D3(BJ)": 6.59, "r²SCAN-D4": 6.81, "B2GP-PLYP-D3(BJ)": 6.98}], "agreement": {"margin": 0.05, "all methods": {"on_each_member's_sign": {"agree": 20, "disagree": 0}, "on_each_pair's_order": {"agree": 158, "disagree": 10, "too_close_to_tell": 22}}, "PBE0-D3(BJ) against ωB97M-V": {"on_each_member's_sign": {"agree": 20, "disagree": 0}, "on_each_pair's_order": {"agree": 172, "disagree": 1, "too_close_to_tell": 17}, "mean_difference": 0.248, "mean_absolute_difference_as_percent_of_the_mean_size": 3.7, "mean_absolute_difference_in_changes_between_members_as_percent_of_their_mean_size": 16.3}, "r²SCAN-D4 against ωB97M-V": {"on_each_member's_sign": {"agree": 20, "disagree": 0}, "on_each_pair's_order": {"agree": 160, "disagree": 10, "too_close_to_tell": 20}, "mean_difference": 0.438, "mean_absolute_difference_as_percent_of_the_mean_size": 6.5, "mean_absolute_difference_in_changes_between_members_as_percent_of_their_mean_size": 28.6}, "B2GP-PLYP-D3(BJ) against ωB97M-V": {"on_each_member's_sign": {"agree": 20, "disagree": 0}, "on_each_pair's_order": {"agree": 165, "disagree": 5, "too_close_to_tell": 20}, "mean_difference": 0.56, "mean_absolute_difference_as_percent_of_the_mean_size": 8.3, "mean_absolute_difference_in_changes_between_members_as_percent_of_their_mean_size": 29.5}, "CCSD(T) against ωB97M-V": {"on_each_member's_sign": {"agree": 5, "disagree": 0}, "on_each_pair's_order": {"agree": 9, "disagree": 0, "too_close_to_tell": 1}, "mean_difference": 0.366, "mean_absolute_difference_as_percent_of_the_mean_size": 5.4, "mean_absolute_difference_in_changes_between_members_as_percent_of_their_mean_size": 9.0}}}, {"quantity": "the adiabatic electron affinity, in eV", "methods_and_checks": ["Single points in PySCF, in a triple-zeta basis with diffuse functions (quadruple zeta for CCSD(T)), on ωB97X-D3(BJ) structures, with a shared spin–orbit shift and, unless the value is vertical, zero-point energy. A member may never have been made. Each ion has the lowest form that any start reached. Other isomers weren't searched for, and may lie lower. The check that follows covers only the members that are marked as within it. On 36 measured adiabatic electron affinities of transition metals' compounds (mostly oxides and carbonyls, with only two halides), ωB97M-V is off by a mean of 0.20 eV (9.8%), which passes the limit of 12% that was set beforehand, as do its trends."], "members": [{"member": "Ru(cod)(CO)3 (L = cod, 1,5-cyclooctadiene)", "note": "Ru(cod)(CO)3⁻ has 1 stretched or broken Ru–C bond (3.33 Å). So this value isn't comparable with an intact ion's.", "ωB97M-V": 0.3, "PBE0-D3(BJ)": 0.52, "B2GP-PLYP-D3(BJ)": 0.5}, {"member": "Ru(chd)(CO)3 (L = chd, 1,3-cyclohexadiene)", "note": "Ru(chd)(CO)3⁻ has 1 stretched or broken Ru–C bond (3.55 Å). So this value isn't comparable with an intact ion's.", "ωB97M-V": 0.29, "PBE0-D3(BJ)": 0.54, "r²SCAN-D4": 0.7, "B2GP-PLYP-D3(BJ)": 0.5}, {"member": "Ru(C4H6)(CO)3 (L = C4H6, butadiene)", "note": "Ru(C4H6)(CO)3⁻ has 1 stretched or broken Ru–C bond (4.15 Å). So this value isn't comparable with an intact ion's.", "ωB97M-V": 0.3, "PBE0-D3(BJ)": 0.56, "r²SCAN-D4": 0.73, "B2GP-PLYP-D3(BJ)": 0.55}, {"member": "Ru(dmbd)(CO)3 (L = dmbd, 2,3-dimethylbutadiene)", "note": "Ru(dmbd)(CO)3⁻ has 1 stretched or broken Ru–C bond (3.61 Å). So this value isn't comparable with an intact ion's.", "ωB97M-V": 0.14, "PBE0-D3(BJ)": 0.37, "r²SCAN-D4": 0.54, "B2GP-PLYP-D3(BJ)": 0.37}, {"member": "Ru(C2H4)(CO)3 (L = C2H4, ethylene)", "ωB97M-V": 1.54, "PBE0-D3(BJ)": 1.66, "r²SCAN-D4": 1.79, "B2GP-PLYP-D3(BJ)": 1.72}, {"member": "Ru(vtms)(CO)3 (L = vtms, vinyltrimethylsilane)", "note": "Ru(vtms)(CO)3 has 1 further Ru–H contact at a bonding distance (2.00 Å). Ru(vtms)(CO)3⁻ has 1 stretched or broken Ru–H bond (3.21 Å). So this value isn't comparable with an intact ion's.", "ωB97M-V": 1.58, "PBE0-D3(BJ)": 1.8, "r²SCAN-D4": 1.9, "B2GP-PLYP-D3(BJ)": 1.87}, {"member": "Ru(C2Me2)(CO)3 (L = C2Me2, 2-butyne)", "ωB97M-V": 1.14, "PBE0-D3(BJ)": 1.26, "r²SCAN-D4": 1.39, "B2GP-PLYP-D3(BJ)": 1.35}, {"member": "Ru(CO)4 (L = CO, carbonyl)", "ωB97M-V": 1.7, "PBE0-D3(BJ)": 1.93, "r²SCAN-D4": 2.12, "B2GP-PLYP-D3(BJ)": 1.96, "CCSD(T)": 1.79}, {"member": "Ru(CO)3(N2) (L = N2, dinitrogen)", "ωB97M-V": 1.34, "PBE0-D3(BJ)": 1.63, "r²SCAN-D4": 1.86, "B2GP-PLYP-D3(BJ)": 1.66, "CCSD(T)": 1.44}, {"member": "Ru(CO)3(CNMe) (L = CNMe, methyl isocyanide)", "ωB97M-V": 1.1, "PBE0-D3(BJ)": 1.33, "r²SCAN-D4": 1.55, "B2GP-PLYP-D3(BJ)": 1.35}, {"member": "Ru(CO)3(PF3) (L = PF3, trifluorophosphine)", "ωB97M-V": 1.99, "PBE0-D3(BJ)": 2.16, "r²SCAN-D4": 2.31, "B2GP-PLYP-D3(BJ)": 2.24}, {"member": "Ru(CO)3(PH3) (L = PH3, phosphine)", "ωB97M-V": 1.33, "PBE0-D3(BJ)": 1.47, "r²SCAN-D4": 1.63, "B2GP-PLYP-D3(BJ)": 1.51, "CCSD(T)": 1.38}, {"member": "Ru(CO)3(PMe3) (L = PMe3, trimethylphosphine)", "ωB97M-V": 1.12, "PBE0-D3(BJ)": 1.23, "r²SCAN-D4": 1.4, "B2GP-PLYP-D3(BJ)": 1.34}, {"member": "Ru(CO)3(NH3) (L = NH3, ammine)", "ωB97M-V": 0.52, "PBE0-D3(BJ)": 0.67, "r²SCAN-D4": 0.82, "B2GP-PLYP-D3(BJ)": 0.77, "CCSD(T)": 0.64}, {"member": "Ru(CO)3(NMe3) (L = NMe3, trimethylamine)", "ωB97M-V": 0.58, "PBE0-D3(BJ)": 0.73, "r²SCAN-D4": 0.87, "B2GP-PLYP-D3(BJ)": 0.8}, {"member": "Ru(CO)3(py) (L = py, pyridine)", "ωB97M-V": 0.87, "PBE0-D3(BJ)": 1.12, "r²SCAN-D4": 1.3, "B2GP-PLYP-D3(BJ)": 0.96}, {"member": "Ru(CO)3(NCMe) (L = NCMe, acetonitrile)", "note": "Ru(CO)3(NCMe)⁻ has 1 stretched or broken Ru–N bond (3.25 Å), 1 stretched or broken C–C bond (2.86 Å) and 2 new Ru–C contacts at a bonding distance (2.09, 2.16 Å). So this value isn't comparable with an intact ion's. That form came from a start with a ligand already split, which anions with most other ligands didn't have.", "ωB97M-V": 2.02, "PBE0-D3(BJ)": 1.87, "r²SCAN-D4": 2.0, "B2GP-PLYP-D3(BJ)": 1.84}, {"member": "Ru(CO)3(tBu-dad) (L = tBu-dad, 1,4-di-tert-butyl-1,4-diazabutadiene)", "note": "In the reference determinant of B2GP-PLYP-D3(BJ), Ru(CO)3(tBu-dad) is a mixture of spins (⟨S²⟩ is 0.64, against 0.00 for a pure singlet), which makes B2GP-PLYP-D3(BJ) less sure. ", "ωB97M-V": 1.24, "PBE0-D3(BJ)": 1.21, "r²SCAN-D4": 1.24, "B2GP-PLYP-D3(BJ)": 1.57}, {"member": "Ru(CO)3(OH2) (L = OH2, aqua)", "note": "Ru(CO)3(OH2)⁻ has 1 stretched or broken Ru–O bond (3.59 Å). Without the long bond, its pieces are C3O3Ru (Hirshfeld charge -0.91) and OH2 (Hirshfeld charge -0.09). So this value isn't comparable with an intact ion's.", "ωB97M-V": 1.05, "PBE0-D3(BJ)": 1.27, "r²SCAN-D4": 1.38, "B2GP-PLYP-D3(BJ)": 1.32, "CCSD(T)": 1.17}, {"member": "Ru(CO)3(thf) (L = thf, tetrahydrofuran)", "PBE0-D3(BJ)": 0.81, "r²SCAN-D4": 0.96, "B2GP-PLYP-D3(BJ)": 0.93}]}, {"quantity": "the peak of the total cross section for ionisation by electrons, in Å²", "methods_and_checks": ["The binary-encounter-Bethe (BEB) model, on PySCF's Hartree–Fock orbitals with its threshold moved to DFT's ionisation energy, or on G₀W₀'s levels from ωB97X-D3(BJ). Both have core potentials beyond Ne. On 1 measured peak cross section of a transition metal's compound, BEB on Hartree–Fock's levels is off by 0.30 Å² (2.0%), but that is too few to judge."], "members": [{"member": "Ru(cod)(CO)3 (L = cod, 1,5-cyclooctadiene)", "BEB on Hartree–Fock's levels": 31.0, "BEB on G₀W₀'s levels": 36.9}, {"member": "Ru(chd)(CO)3 (L = chd, 1,3-cyclohexadiene)", "BEB on Hartree–Fock's levels": 25.7, "BEB on G₀W₀'s levels": 30.5}, {"member": "Ru(C4H6)(CO)3 (L = C4H6, butadiene)", "BEB on Hartree–Fock's levels": 21.4, "BEB on G₀W₀'s levels": 25.4}, {"member": "Ru(dmbd)(CO)3 (L = dmbd, 2,3-dimethylbutadiene)", "BEB on Hartree–Fock's levels": 26.4, "BEB on G₀W₀'s levels": 31.3}, {"member": "Ru(C2H4)(CO)3 (L = C2H4, ethylene)", "BEB on Hartree–Fock's levels": 17.7, "BEB on G₀W₀'s levels": 20.9}, {"member": "Ru(vtms)(CO)3 (L = vtms, vinyltrimethylsilane)", "note": "Ru(vtms)(CO)3 has 1 further Ru–H contact at a bonding distance (2.00 Å).", "BEB on Hartree–Fock's levels": 28.6, "BEB on G₀W₀'s levels": 33.7}, {"member": "Ru(C2Me2)(CO)3 (L = C2Me2, 2-butyne)", "BEB on Hartree–Fock's levels": 22.0, "BEB on G₀W₀'s levels": 25.5}, {"member": "Ru(CO)4 (L = CO, carbonyl)", "BEB on Hartree–Fock's levels": 15.4, "BEB on G₀W₀'s levels": 18.2}, {"member": "Ru(CO)3(N2) (L = N2, dinitrogen)", "BEB on Hartree–Fock's levels": 15.7, "BEB on G₀W₀'s levels": 18.5}, {"member": "Ru(CO)3(CNMe) (L = CNMe, methyl isocyanide)", "BEB on Hartree–Fock's levels": 19.4, "BEB on G₀W₀'s levels": 23.0}, {"member": "Ru(CO)3(PF3) (L = PF3, trifluorophosphine)", "BEB on Hartree–Fock's levels": 17.3, "BEB on G₀W₀'s levels": 20.8}, {"member": "Ru(CO)3(PH3) (L = PH3, phosphine)", "BEB on Hartree–Fock's levels": 17.7, "BEB on G₀W₀'s levels": 20.8}, {"member": "Ru(CO)3(PMe3) (L = PMe3, trimethylphosphine)", "BEB on Hartree–Fock's levels": 25.0, "BEB on G₀W₀'s levels": 29.5}, {"member": "Ru(CO)3(NH3) (L = NH3, ammine)", "BEB on Hartree–Fock's levels": 17.2, "BEB on G₀W₀'s levels": 19.9}, {"member": "Ru(CO)3(NMe3) (L = NMe3, trimethylamine)", "BEB on Hartree–Fock's levels": 23.4, "BEB on G₀W₀'s levels": 27.6}, {"member": "Ru(CO)3(py) (L = py, pyridine)", "BEB on Hartree–Fock's levels": 25.1, "BEB on G₀W₀'s levels": 29.6}, {"member": "Ru(CO)3(NCMe) (L = NCMe, acetonitrile)", "BEB on Hartree–Fock's levels": 19.8, "BEB on G₀W₀'s levels": 23.3}, {"member": "Ru(CO)3(tBu-dad) (L = tBu-dad, 1,4-di-tert-butyl-1,4-diazabutadiene)", "note": "In the reference determinant of B2GP-PLYP-D3(BJ), Ru(CO)3(tBu-dad) is a mixture of spins (⟨S²⟩ is 0.64, against 0.00 for a pure singlet), which makes B2GP-PLYP-D3(BJ) less sure. ", "BEB on Hartree–Fock's levels": 40.3, "BEB on G₀W₀'s levels": 48.4}, {"member": "Ru(CO)3(OH2) (L = OH2, aqua)", "BEB on Hartree–Fock's levels": 16.3, "BEB on G₀W₀'s levels": 18.8}, {"member": "Ru(CO)3(thf) (L = thf, tetrahydrofuran)", "BEB on Hartree–Fock's levels": 24.3, "BEB on G₀W₀'s levels": 28.6}], "agreement": {"BEB on G₀W₀'s levels against BEB on Hartree–Fock's levels": {"on_each_member's_sign": {"agree": 20, "disagree": 0}, "on_each_pair's_order": {"agree": 188, "disagree": 0, "too_close_to_tell": 2}, "mean_difference": 4.08, "mean_absolute_difference_as_percent_of_the_mean_size": 18.1, "mean_absolute_difference_in_changes_between_members_as_percent_of_their_mean_size": 20.8}}}, {"quantity": "the mean static electronic polarisability, in Å³", "methods_and_checks": ["ωB97M-V without its VV10 term, in PySCF, with all electrons in x2c-TZVPPall and diffuse functions. The polarisability is the electronic part alone, from the dipole in small static fields. The check that follows covers only the members that are marked as within it. On 16 measured polarisabilities (of hydrides, halides, three metallocenes and OsO4), ωB97M-V is off by a mean of 0.31 Å³ (3.6%), which passes the limit of 6% that was set beforehand, as do its trends."], "members": [{"member": "Ru(cod)(CO)3 (L = cod, 1,5-cyclooctadiene)", "ωB97M-V": 24.9}, {"member": "Ru(chd)(CO)3 (L = chd, 1,3-cyclohexadiene)", "ωB97M-V": 21.4}, {"member": "Ru(C4H6)(CO)3 (L = C4H6, butadiene)", "ωB97M-V": 18.6}, {"member": "Ru(dmbd)(CO)3 (L = dmbd, 2,3-dimethylbutadiene)", "ωB97M-V": 22.2}, {"member": "Ru(C2H4)(CO)3 (L = C2H4, ethylene)", "ωB97M-V": 16.3}, {"member": "Ru(vtms)(CO)3 (L = vtms, vinyltrimethylsilane)", "note": "Ru(vtms)(CO)3 has 1 further Ru–H contact at a bonding distance (2.00 Å).", "ωB97M-V": 24.7}, {"member": "Ru(C2Me2)(CO)3 (L = C2Me2, 2-butyne)", "ωB97M-V": 19.8}, {"member": "Ru(CO)4 (L = CO, carbonyl)", "ωB97M-V": 15.3}, {"member": "Ru(CO)3(N2) (L = N2, dinitrogen)", "ωB97M-V": 15.4}, {"member": "Ru(CO)3(CNMe) (L = CNMe, methyl isocyanide)", "ωB97M-V": 18.8}, {"member": "Ru(CO)3(PF3) (L = PF3, trifluorophosphine)", "ωB97M-V": 16.2}, {"member": "Ru(CO)3(PH3) (L = PH3, phosphine)", "ωB97M-V": 17.2}, {"member": "Ru(CO)3(PMe3) (L = PMe3, trimethylphosphine)", "ωB97M-V": 22.5}, {"member": "Ru(CO)3(NH3) (L = NH3, ammine)", "ωB97M-V": 14.8}, {"member": "Ru(CO)3(NMe3) (L = NMe3, trimethylamine)", "ωB97M-V": 19.7}, {"member": "Ru(CO)3(py) (L = py, pyridine)", "ωB97M-V": 22.9}, {"member": "Ru(CO)3(NCMe) (L = NCMe, acetonitrile)", "ωB97M-V": 18.5}, {"member": "Ru(CO)3(tBu-dad) (L = tBu-dad, 1,4-di-tert-butyl-1,4-diazabutadiene)", "note": "In the reference determinant of B2GP-PLYP-D3(BJ), Ru(CO)3(tBu-dad) is a mixture of spins (⟨S²⟩ is 0.64, against 0.00 for a pure singlet), which makes B2GP-PLYP-D3(BJ) less sure. ", "ωB97M-V": 34.9}, {"member": "Ru(CO)3(OH2) (L = OH2, aqua)", "ωB97M-V": 14.0}, {"member": "Ru(CO)3(thf) (L = thf, tetrahydrofuran)", "ωB97M-V": 20.3}]}]}